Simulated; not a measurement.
{"formula": "CuScO2", "space_group": "P6_3/mmc", "property": "point defect", "of": {"defect": "Mg on Cu's site"}, "method": {"name": "r²SCAN supercell at one k-point, searched from several starting structures in PBEsol, relaxed in VASP, given its energies by single points in our DFT code, corrected for its size, and set against HSE06's band edges", "program": "VASP 6.6.1 for the supercells' structures, with our DFT code for their energies, our DFT code for the band edges and the permittivity, and pydefect 0.10.1 for the correction", "known_error": "Twenty donors' levels were 0.15 eV from measured ones on average, but the seven deeper than 0.1 eV were 0.4 off and the worst 1.4; formation energies were 0.5 eV off for Schottky and Frenkel pairs, nearly all in halides, and a like calculation of neutral oxygen vacancies was 0.8 eV off. All those tests but the oxygen vacancies' had VASP's energies for the supercells, and not our DFT code's. The cells weren't relaxed again in our DFT code, which would usually change the energies only slightly. A capture's relaxation and emission peak are more sensitive to that."}, "notes": ["Charges from +1 to −3 were calculated, in a supercell of 72 atoms whose images lie 9.6 Å apart. There, at one mean-value k-point, away from Γ, VASP relaxed 13 defect structures with PBEsol, and then, with r²SCAN, the best at each charge that the defect held. A relaxation stops, often at its first step in the second functional, once it is predicted to gain under 4 meV more in the first or 8 meV in the second, and that gain is counted. One that runs out of steps may have up to 50 meV left. The size correction (after Kumagai and Oba) uses a static permittivity of 8.0 to 14.7 by axis.", "O₂ is taken as no richer than at 1000 K and 1 bar, and all else is at 0 K.", "The remaining notes are on the crystal's structure and ground state.", "r²SCAN binds monovalent Cu in oxides too weakly against divalent Cu and the metal, by about 0.1 eV for each Cu atom in our test against measurement. So it makes Cu₂O unstable against CuO and Cu, though the real one is stable.", "r²SCAN puts Cu's and Ag's filled d levels too high, so such a compound's gap is typically 0.8 to 1.5 eV too narrow, and can close."], "caution": "Some of these results are doubtful; see the notes after them.", "values": {"host_band_gap_eV": 3.67, "stable_charges": [1, -1], "further_charges_may_be_stable": true, "transition_levels": [{"charges": "+1/-1", "above_valence_band_eV": 2.55, "below_conduction_band_eV": 1.11}], "formation_energy_with_fermi_level_at_valence_band_top_eV": {"+1": 1.03, "0": 3.6, "-1": 6.13}, "formation_energy_with_fermi_level_in_mid_gap_eV": 2.86, "growth_for_these_energies": {"favours_the_defect": "most", "chemical_potentials_from_elements_at_0_K_eV": {"Mg": -4.4, "Cu": 0.0}, "in_equilibrium_with": ["the phases into which the crystal would decompose, in its place", "elemental Cu", "solid Sc₂O₃ from the Materials Project", "solid MgO from the Materials Project"]}, "capture_of_a_carrier": {"charge_before": -1, "captures": "hole", "zero_phonon_line_eV": 2.53, "relaxation_energy_eV": 0.83, "mean_phonon_energy_meV": 49, "huang_rhys_factor": null, "classical_barrier_to_nonradiative_capture_eV": 0.88, "emission_peak_if_radiative_eV": 1.7, "emission_width_at_300_K_eV": 0.55}}, "structure": {"cell": {"a": 3.216, "c": 11.351}, "sites": [["Cu", "2c", "1/3", "2/3", 0.25], ["Sc", "2a", 0, 0, 0], ["O", "4f", "1/3", "2/3", 0.0895]], "relaxed_in": "r²SCAN", "starting_structure": "a measured one from the Crystallography Open Database"}, "ground_state": {"method": "r²SCAN", "program": "our DFT code", "energy_above_hull_meV_per_atom": 12, "magnetic_order": "none"}, "notes_on_the_results": {"notes": ["Aligned by the mean electrostatic potential, HSE06's valence-band top lies 0.69 eV below r²SCAN's, and its conduction-band bottom 0.36 eV above r²SCAN's, whose gap is 2.62 eV with the supercell's settings. Unless it is said below, a deep level stays put while those edges move, so its depth changes by that edge's shift.", "The formation energies and levels are from single points in our DFT code with r²SCAN, at the same k-point, on the structures that VASP relaxed: the perfect cell's and the defect's at charges of +1, 0, −1, −2 and −3. The elements' energies are our DFT code's too, as the chemical potentials are. The structures, the spins, the orbitals that decide which states count and the relaxation that follows a capture are VASP's. So are r²SCAN's own gap and band edges above.", "The level (+1/−1) takes more than one electron at once, but there the charge 0 lies 0.02 eV higher, so near that a negative U isn't shown.", "At a charge of +1, it has 2 O at 1.87 Å, where Cu had 2 O at 1.82 Å. At a charge of −1, it has 2 O at 1.90 Å, where Cu had 2 O at 1.82 Å. At a charge of −3, it has 2 O at 1.93 Å, where Cu had 2 O at 1.82 Å.", "These energies put the crystal 12 meV per atom above its competing phases of other formulas, which is within the functional's error, so it is taken as level with them, which narrows the chemical potentials' range or fixes them.", "At a charge of −1 the defect can capture a hole from the valence-band top, which frees 2.53 eV. The atoms then move, by 5.2 amu^½ Å in mass-weighted distance, and give 0.83 eV to phonons, so the emission peaks at 1.70 eV. Of that relaxation, 0.18 eV is the correction for the cell's size, mostly for the ions' polarisation beyond it. The motion and its forces are only those within the cell. By the forces that set off that motion, the phonons' mean energy is 49 meV, and so the Huang–Rhys factor is 17. That makes the band 0.48 eV wide at half its height in the cold, and 0.55 eV at 300 K. The two states' parabolas cross 0.88 eV up, which is the classical barrier to capture without light. Any error in HSE06's gap passes into these energies. This capture is at the level (0/−1), 2.53 eV above the valence-band top and 1.14 eV below the conduction-band bottom. That isn't among the levels above, since the state at a charge of 0 misses being stable by 0.02 eV where it comes nearest. In that state, with one unpaired electron and 47% of the atoms' spin on two Cu and one Mg, it has 2 O at 1.89 Å, where Cu had 2 O at 1.82 Å, and lies 0.3 Å off the site. Stiff modes rule the phonons' mean energy, and far softer ones the atoms' motion, so that Huang–Rhys factor can't be trusted. In our tests in GaN, this method's emission peaks were 0.15 to 0.9 eV too low.", "At a charge of −3, but for the move of the conduction-band bottom to HSE06's, electrons are bound hardly more deeply than in the perfect crystal, if at all, and may lie on the host. So that charge isn't counted. Whether a charge more negative than −1 is stable isn't known, since that turns on an energy that this method can't give.", "These numbers aren't settled, and are only for information. With the Fermi level at the valence-band top, the formation energy came out at 9.49 eV at a charge of −2 and 12.41 eV at −3. Counted from the valence-band top, the runs put the level (−1/−3) at 3.14 eV.", "This Mg has its usual valence at a charge of +1, so at −1 and −3 the last electrons may be trapped on the host's atoms beside it, or lie in its own 3s shell. Only the nearest neighbours are listed, so longer bonds may be left out. HSE06 often makes so wide a gap too narrow, by a few tenths of an eV or, in the widest, by over 2 eV, so levels may lie further from one edge or both than is given, and one just inside the true gap may be missed. The edges' error also passes into the formation energies of charged states, and of those with a shallow or localised carrier."]}, "run_times": {"this_property": ["Our DFT code, r²SCAN single point, 7 runs: from 5 s (8 atoms, 98 k-points) to 54 s (72 atoms, 1 k-point, spin-polarised) on 4 vCPUs, summing to 3.5 min.", "Our DFT code, HSE06 single point with band energies (8 atoms, 98 k-points, bands at 4 k-points): 30 s on 16 vCPUs (AMD EPYC).", "Our DFT code, r²SCAN single point with band energies (8 atoms, 243 k-points, bands at 4 k-points): 5 s on 4 vCPUs (AMD EPYC).", "Our DFT code, r²SCAN DFPT Γ-point phonons, permittivity and Born charges with their ground state (8 atoms, 243 k-points, further k-points of its own for the field's response): 18 s on 16 vCPUs (AMD EPYC).", "pydefect, finite-size charge corrections, 15 runs: 2 to 3 s each on 4 vCPUs, summing to 39 s.", "Its runs, timed or not, include those on the perfect crystal, and any on an element, but not those behind its hull of competing phases."]}}